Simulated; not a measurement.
{"formula": "PdP4", "space_group": "P2_1/c", "property": "Bader charges", "method": {"name": "r²SCAN, with Bader's analysis of the density", "program": "our DFT code", "known_error": "In our tests on over 100 crystals, our DFT code's and VASP's mean charges of an element differed by 0.01 e in the median, and by about 0.3 e at most, in perchlorates, where our DFT code's match a calculation with all the electrons."}, "notes": ["A Bader charge is not an oxidation state: in a salt it's usually smaller, and in an alloy it also counts how the atoms share the space.", "Our own script averages the atoms' charges, and gives any maximum of the density on a bond between two like atoms of a non-metal or metalloid to those atoms.", "Electrons between the atoms, as in an electride, count as an atom's unless the density has a maximum there."], "structure": {"cell": {"a": 4.994, "b": 4.921, "c": 7.009, "beta": 99.54}, "sites": [["Pd", "2a", 0, 0, 0], ["P", "4e", 0.2297, 0.1938, 0.7505], ["P", "4e", 0.3901, 0.6367, 0.0864]], "relaxed_in": "r²SCAN", "starting_structure": "a calculated one, made by putting other elements into a structure from the Materials Project or the Crystallography Open Database and relaxing it with the learned potential PET-OMat"}, "values": {"mean_charges_e": {"Pd": 0.05, "P": -0.01}, "mean_basin_volumes_Å3": {"Pd": 16.8, "P": 17.0}}, "ground_state": {"method": "r²SCAN", "program": "our DFT code", "energy_above_hull_meV_per_atom": 58, "magnetic_order": "none"}, "run_times": {"this_property": ["Our DFT code, r²SCAN single point with Bader charges (10 atoms, 540 k-points): 8 s on 16 vCPUs (AMD EPYC)."]}}